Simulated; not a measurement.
{"formula": "Sr2YCu4O8", "space_group": "Cmmm", "property": "magnetic ground state among collinear orders", "method": {"name": "r²SCAN", "program": "dft", "known_error": "On oxides and halides that come out as metals without a U in our tests, it told rightly whether a magnet has a net moment or is an antiferromagnet in 25 of 44, and gave moments to 32 of 38 that have no magnetic order. Its competing phases and elements may have used any of our builds. Put on one zero, their energies agreed within 0.13 meV per atom in nine of ten, but about one magnetic run in fifty ended in another state."}, "notes": ["The moments are spins alone, and a site's is that within a sphere whose radius is about 0.4 of its atom's shortest bond.", "A label such as Cu1 counts that element's sites, in the structure's order.", "Without a U, r²SCAN can turn an insulating oxide or halide with moments into a metal.", "r²SCAN can give a metal moments that are too large, or that the real one lacks, and can choose the wrong order."], "caution": "Some of these results are doubtful; see the notes after them.", "structure": {"cell": {"a": 3.838, "b": 26.408, "c": 3.743}, "sites": [["Sr", "4i", 0, 0.1351, 0], ["Y", "2a", 0, 0, 0], ["Cu", "4j", 0, 0.2871, 0.5], ["Cu", "4j", 0, 0.4368, 0.5], ["O", "4i", 0, 0.4459, 0], ["O", "4j", 0, 0.0553, 0.5], ["O", "4j", 0, 0.2158, 0.5], ["O", "4j", 0, 0.3558, 0.5]], "relaxed_in": "r²SCAN", "starting_structure": "a calculated one, made by putting other elements into a structure from the Materials Project or the Crystallography Open Database and relaxing it with the learned potential PET-OMat"}, "values": {"magnetic_order": "antiferromagnetic", "kind_of_order_is_decided_in_this_method": true, "net_moment_μB_per_formula_unit": 0.0, "site_moments_μB": {"Cu1": [0.04, -0.04], "Cu2": [0.47, -0.47]}, "list_of_orders": [{"order": "the ground state's order (spins opposed in all of the Cu2–Cu2 pairs at 3.73 Å and all at 3.84 Å)", "energy_meV_per_magnetic_atom": -32}, {"order": "no moments", "energy_meV_per_magnetic_atom": 0}]}, "ground_state": {"method": "r²SCAN", "program": "dft", "energy_above_hull_meV_per_atom": 19}, "notes_on_the_results": {"notes": ["By their coarse meshes of k-points, the list's energies can be several meV off.", "Spins are parallel out to 3.34 Å, and opposed in all of the Cu2–Cu2 pairs at 3.74 Å and in all at 3.84 Å. The spins form alternating (111) layers, 2.7 Å apart. The pairs that O bridges at over 140° are Cu–O–Cu at 3.74 Å (165°) and 3.84 Å (168°), all opposed.", "This is the lowest state found from 11 collinear starts. The list's distances and energies, per magnetic atom, are from rougher runs with fewer k-points, on the structure relaxed from parallel spins. With the two compared states relaxed and with the full k-points, this state lies 32 meV per magnetic atom below the state without moments. The atoms that count as magnetic here are half of the Cu."]}}